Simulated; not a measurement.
{"title": "On NiCl₂(10-14), Si(CH₃)₃(NMe₂) hands one NMe₂ to one Ni atom, and leaves with one of the surface's halogen atoms", "sort": "barrier of a ligand exchange", "process": "A model of a step in thermal atomic layer etching. Materials and reagents are varied systematically, so this pair needn't be a known or workable etch.", "equation": "Cl* + Si(CH₃)₃(NMe₂) → NMe₂* + SiCl(CH₃)₃", "notation": "A star marks what is bound to the surface. Each gas is the one written molecule, though some would condense or form dimers, as those of Al and Ga do strongly. NMe₂ is dimethylamide.", "surface": "NiCl₂(10-14). The reacting atom is one of the top Ni atoms, chosen for its low coordination. It starts with 5 Cl as neighbours, of which no Cl is terminal. Only paths that hand the ligand to that atom were searched.", "series": [{"series": "On chlorides, heavier halides and chlorinated surfaces, Si(CH₃)₃(NMe₂) hands one NMe₂ to a metal atom, and leaves with one of the surface's halogen atoms", "what_changes": "the surface", "here": "NiCl₂(10-14)"}, {"series": "On the (10-14) face of a dichloride of the CdCl₂ type, Si(CH₃)₃(NMe₂) hands one NMe₂ to a metal atom, and leaves with one of the surface's halogen atoms", "what_changes": "the compound", "here": "NiCl₂"}], "method": {"slab": "The slab was cut from the crystal, at r²SCAN+rVV10's lattice, as a stoichiometric and nonpolar one whose ending the learned potential PET-MAD chose. Both its sides were relaxed in r²SCAN+rVV10 before its lowest atoms were held. Its ions start in high spin, all parallel. The searches for lower electronic states keep that order, and no Hubbard U is used. For this record DFT relaxed all but the 18 held atoms of the slab's 72 (Ni₂₄Cl₄₈), in a periodic cell of 12.48 by 12.48 Å at 112° (1.44 nm²) that is 27.5 Å high.", "dft": "Plane-wave PAW DFT in our DFT code, with a cutoff of 510 eV (around which the plane waves fade out), the Γ point alone, Gaussian smearing of 0.02 eV and a dipole correction. Each gas is one molecule in a box, at the same cutoff. Structures were converged on r²SCAN+rVV10's own forces, to 0.03 eV/Å unless a doubt says otherwise, by our optimiser, in which a learned potential only chooses the next point. Each energy is then a single point with a search for lower electronic states, magnetic ones included. The values in HSE06-D3(BJ), rev-vdW-DF2 and RPBE are such single points on r²SCAN+rVV10's structures, and not those methods' own minima or saddles. RPBE has no dispersion term, so can put a state that dispersion binds, as it does a large adsorbed molecule, far too high. VASP 6.6.1 repeated r²SCAN+rVV10's single points, with its own PAW datasets and a cutoff of 600 eV.", "search": "Paths were searched with the potential PET-MAD (PET-MAD-S 1.6, learned from r²SCAN without spin), with D3(BJ) added. From 16 choices of reacting atoms it relaxed 203 poses with the bonds half made, tried to climb from 40 of them to saddles, and drove the bonds from 20 other starts, and found 40 paths, repeats included. The choices were of these sorts: Si goes to a bridging Cl of the same Ni atom; Si goes to a bridging Cl that isn't bonded to that Ni atom. 3 of the lowest paths were then tried in DFT. The record gives one that runs downhill from the gas if there is one, and otherwise the lowest, preferring those without side reactions. Each saddle has a negative curvature in DFT, and was followed down on both sides. A lower path, or another reaction altogether, may exist. Any barrier between the gas and the path's start wasn't searched for in DFT. Where a path's products lie above its saddle, it was ranked mostly by their energy in the potential. That potential was shown Mg in place of Ni, and Zn for the reacting atom. The potential also searched for deeper bound states, from about 30 starts in which the ligand had already passed. By the potential, none was deep enough for its rise to the products to exceed the path's largest.", "zero_point_terms": "They are harmonic, from the vibrations of 14 atoms at and around the reacting bonds, with all the others held. None is given for a value whose free molecule isn't wholly among those atoms."}, "known_errors": ["This sort missed our check against the temperatures at which chlorosilanes begin to exchange Cl for F on fluoride powders, which tests only an order. Over 14 cases, the path's highest point over the free reagent in r²SCAN+rVV10 put 16 of 22 like pairs (73%) in the measured order, where the mark was 75% and chance gives 50%. No other reagent or sort of surface was tested. Si(CH₃)₄, which doesn't react, lay above SiCl₄ on 5 of the 5 fluorides that have both values, where the mark was 5 of 6. No single step's measured barrier was found.", "A search with twice the effort and another seed led DFT to a highest saddle or a product over 0.1 eV lower in 8 of 28 repeated cases (by up to 1.19 eV), and to another sort of outcome in 3. On bare oxides alone, it found a lower one in 4 of 7. A finer k-mesh changed 14 cases' energies by 0.003 eV on average (0.4% of their mean size), and by at most 0.01.", "Molecules and crystals passed our check of the changes between like cases, against measured or tabulated enthalpies, which include the vibrations that these energies lack. r²SCAN+rVV10's mean errors, with their shares of the enthalpies' mean size, were 0.17 eV (5%) for 19 sublimations of halides, 0.10 eV (9%) for 13 gaseous dimers and adducts, 0.31 eV (33%) for 9 gas reactions that each exchange two to four F for Cl (half of it from InF₃ alone) and 0.33 eV (35%) for 4 reactions that form gaseous acetylacetonates. In the first two groups its values mostly lie above the enthalpies. On r²SCAN+rVV10's structures the four shares were 4, 8, 50 and 52% in HSE06-D3(BJ); 11, 10, 39 and 46% in rev-vdW-DF2; 43, 42, 41 and 53% in RPBE; 4, 5, 35 and 24% in ωB97M-V.", "Energies are electronic ones, extrapolated to no smearing, with no zero-point, thermal or entropy terms and no spin–orbit coupling. They hold for this slab and coverage, and the slab's size wasn't varied for this case."], "doubts": ["Some of these results are doubtful; see the notes after them."], "reacting_bonds": {"site_and_mechanism": "Si goes to a bridging Cl of the same Ni atom", "bonds_to_form": ["N86–Ni23", "Si73–Cl66"], "bonds_to_break": ["Si73–N86"], "bonds_free_to_break_or_stay": ["Cl66–Ni23"]}, "outcome": "One saddle was found on the path.", "values": [{"quantity": "barrier", "definition": "The energy of the saddle less that of the path's start.", "eV": {"r²SCAN+rVV10": 2.0, "HSE06-D3(BJ)": 2.02, "rev-vdW-DF2": 1.61, "RPBE": 1.66, "r²SCAN+rVV10 in VASP": 2.01}, "agreement": "The slab's 3 methods with dispersion span 0.41 eV, or 20% of r²SCAN+rVV10's value.", "zero_point_term_to_add_eV": {"r²SCAN+rVV10": -0.03}}, {"quantity": "saddle's energy from the gas", "definition": "The energy of the saddle less that of the reactants apart. It's negative where the saddle lies below the gas's level.", "eV": {"r²SCAN+rVV10": 0.8, "HSE06-D3(BJ)": 0.9, "rev-vdW-DF2": 0.55, "RPBE": 1.91, "r²SCAN+rVV10 in VASP": 0.78}, "agreement": "The slab's 3 methods with dispersion agree on the sign, and span 0.35 eV, or 44% of r²SCAN+rVV10's value. RPBE, without dispersion, has the same sign as r²SCAN+rVV10."}, {"quantity": "reverse barrier", "definition": "The energy of the saddle less that of the path's end.", "eV": {"r²SCAN+rVV10": 0.32, "HSE06-D3(BJ)": 0.32, "rev-vdW-DF2": 0.48, "RPBE": 0.72, "r²SCAN+rVV10 in VASP": 0.34}, "agreement": "The slab's 3 methods with dispersion span 0.16 eV, or 50% of r²SCAN+rVV10's value.", "zero_point_term_to_add_eV": {"r²SCAN+rVV10": -0.01}}, {"quantity": "largest rise", "definition": "Each method's own largest rise from one state to a later one, between the reactants and the products, among the states that it calculated. In r²SCAN+rVV10 it's from the path's start to the saddle.", "eV": {"r²SCAN+rVV10": 2.0, "HSE06-D3(BJ)": 2.02, "rev-vdW-DF2": 1.61, "RPBE": 1.91, "r²SCAN+rVV10 in VASP": 2.01}, "agreement": "The slab's 3 methods with dispersion span 0.41 eV, or 20% of r²SCAN+rVV10's value.", "zero_point_term_to_add_eV": {"r²SCAN+rVV10": -0.03}}, {"quantity": "adsorption energy", "definition": "The energy of the path's start less that of the reactants apart. It's negative where the gas binds, before it reacts. Only places near the reacting sites were searched.", "eV": {"r²SCAN+rVV10": -1.21, "HSE06-D3(BJ)": -1.12, "rev-vdW-DF2": -1.05, "RPBE": 0.25, "r²SCAN+rVV10 in VASP": -1.23}, "agreement": "The slab's 3 methods with dispersion agree on the sign, and span 0.16 eV, or 13% of r²SCAN+rVV10's value. RPBE, without dispersion, has the opposite sign to r²SCAN+rVV10."}, {"quantity": "reaction energy", "definition": "The energy of the products apart less that of the reactants apart. It's negative where the step releases energy. The surface after was relaxed from this path's end, and may not be in its lowest form.", "eV": {"r²SCAN+rVV10": -0.08, "HSE06-D3(BJ)": 0.01, "rev-vdW-DF2": -0.14, "RPBE": 0.07, "r²SCAN+rVV10 in VASP": -0.1}, "agreement": "The slab's 3 methods with dispersion lie on both sides of zero, and span 0.15 eV. RPBE, without dispersion, has the opposite sign to r²SCAN+rVV10."}, {"quantity": "reaction energy before anything leaves", "definition": "The energy of the path's end less that of the reactants apart.", "eV": {"r²SCAN+rVV10": 0.48, "HSE06-D3(BJ)": 0.58, "rev-vdW-DF2": 0.07, "RPBE": 1.19, "r²SCAN+rVV10 in VASP": 0.44}, "agreement": "The slab's 3 methods with dispersion agree on the sign, and span 0.51 eV, or 106% of r²SCAN+rVV10's value. RPBE, without dispersion, has the same sign as r²SCAN+rVV10."}, {"quantity": "desorption energy of what leaves", "definition": "The energy of the products apart less that of the path's end. It includes the surface's relaxation afterwards, and no barrier to it was searched for.", "eV": {"r²SCAN+rVV10": -0.56, "HSE06-D3(BJ)": -0.57, "rev-vdW-DF2": -0.21, "RPBE": -1.12, "r²SCAN+rVV10 in VASP": -0.54}, "agreement": "The slab's 3 methods with dispersion agree on the sign, and span 0.36 eV, or 64% of r²SCAN+rVV10's value. RPBE, without dispersion, has the same sign as r²SCAN+rVV10."}], "notes": ["No rate is given, since the barrier or the vibrations that were calculated don't support one.", "HSE06-D3(BJ)'s values are less sure, since the program warned of the path's end (dispersion reference change).", "D3's coefficients for Ni switch near these structures, by a step of about 0.05 eV for each such atom, so HSE06-D3(BJ)'s values, and any that build on them, are less sure."], "states": {"about": "All of these are r²SCAN+rVV10's, unless a key names another method. An atom's number is its place in the cell, and a bonded neighbour is any atom within about 1.3 times the sum of the covalent radii, which at a saddle can be a mere contact. Energies count from the surface before the step, with any arriving gas far away. An imaginary wavenumber is from DFT's curvature along a direction that the optimiser's model gave, so its size is a lower limit. Atoms' moments are Hirshfeld's. A slab's gap and edges are those of the whole thin slab at its k-points, surface states and underside included, so they aren't the material's own. Where a molecule has no bound empty level, its LUMO is a state of its box. The dipole is the whole cell's, and is positive where its positive end is on top.", "in_order": [{"state": "the surface before the step", "is": "a minimum", "lengths_Å": {"Cl66–Ni23": 2.3}, "bonded_neighbours_Å": {"Ni23": "Cl66 2.30, Cl61 2.30, Cl48 2.32, Cl57 2.41, Cl58 2.41", "Cl66": "Ni23 2.30, Ni22 2.30"}, "bader_charges_e": {"Ni23": 1.11, "Cl66": -0.57}, "moments_muB": {"cell": 48.0, "Ni23": 1.62}, "gap_eV": {"r²SCAN+rVV10": 1.77, "HSE06-D3(BJ)": 3.66}, "band_edges_from_the_vacuum_eV": {"r²SCAN+rVV10": {"highest_filled": -6.74, "lowest_empty": -4.97}, "HSE06-D3(BJ)": {"highest_filled": -7.54, "lowest_empty": -3.88}}, "dipole_e_Å": 0.0}, {"state": "the arriving gas", "is": "a molecule of SiC₅H₁₅N", "lengths_Å": {"Si73–N86": 1.74}, "bonded_neighbours_Å": {"Si73": "N86 1.74, C82 1.87, C78 1.87, C74 1.88", "N86": "C88 1.45, C87 1.45, Si73 1.74"}, "bader_charges_e": {"Si73": 3.02, "N86": -1.51}, "homo_lumo_gap_eV": {"r²SCAN+rVV10": 4.76, "HSE06-D3(BJ)": 5.12}}, {"state": "the path's start", "is": "a minimum", "energy_eV": -1.21, "lengths_Å": {"N86–Ni23": 2.18, "Si73–Cl66": 3.43, "Si73–N86": 1.82, "Cl66–Ni23": 2.36}, "bonded_neighbours_Å": {"Ni23": "N86 2.18, Cl66 2.36, Cl61 2.36, Cl58 2.44, Cl57 2.45, Cl48 2.61", "Cl66": "Ni22 2.29, Ni23 2.36", "Si73": "N86 1.82, C82 1.86, C78 1.88, C74 1.88", "N86": "C87 1.49, C88 1.49, Si73 1.82, Ni23 2.18"}, "bader_charges_e": {"Ni23": 1.12, "Cl66": -0.59, "Si73": 2.98, "N86": -1.41, "sum over the atoms from the gas": 0.15}, "moments_muB": {"cell": 48.0, "Ni23": 1.6}, "gap_eV": {"r²SCAN+rVV10": 1.65, "HSE06-D3(BJ)": 3.53}, "dipole_e_Å": 0.8}, {"state": "the saddle", "is": "a saddle", "energy_eV": 0.8, "lengths_Å": {"N86–Ni23": 1.97, "Si73–Cl66": 2.29, "Si73–N86": 2.71, "Cl66–Ni23": 2.48}, "angles_deg": {"Si73–N86–Ni23": 100, "Cl66–Ni23–N86": 85, "N86–Si73–Cl66": 74, "Ni23–Cl66–Si73": 99}, "imaginary_wavenumber_per_cm": 114, "bonded_neighbours_Å": {"Ni23": "N86 1.97, Cl61 2.36, Cl58 2.39, Cl66 2.48, Cl57 2.54, Cl48 2.61", "Cl66": "Si73 2.29, Ni22 2.41, Ni23 2.48", "Si73": "C82 1.86, C78 1.86, C74 1.87, Cl66 2.29", "N86": "C87 1.46, C88 1.46, Ni23 1.97"}, "bader_charges_e": {"Ni23": 1.08, "Cl66": -0.68, "Si73": 2.85, "N86": -1.08}, "moments_muB": {"cell": 48.0, "Ni23": 1.56}, "gap_eV": {"r²SCAN+rVV10": 0.12, "HSE06-D3(BJ)": 1.53}, "dipole_e_Å": 0.5}, {"state": "the path's end", "is": "a minimum", "energy_eV": 0.48, "lengths_Å": {"N86–Ni23": 1.89, "Si73–Cl66": 2.16, "Si73–N86": 3.93, "Cl66–Ni23": 3.16}, "bonded_neighbours_Å": {"Ni23": "N86 1.89, Cl58 2.33, Cl61 2.33, Cl57 2.42", "Cl66": "Si73 2.16, Ni22 2.42", "Si73": "C82 1.85, C74 1.85, C78 1.85, Cl66 2.16", "N86": "C87 1.44, C88 1.45, Ni23 1.89"}, "bader_charges_e": {"Ni23": 1.03, "Cl66": -0.73, "Si73": 2.93, "N86": -1.04}, "moments_muB": {"cell": 48.0, "Ni23": 1.5}, "gap_eV": {"r²SCAN+rVV10": 0.08, "HSE06-D3(BJ)": 1.16}, "dipole_e_Å": 0.74, "other_bonds_since_the_reactants": "Ni23–Cl48 parted"}, {"state": "the surface after the step", "is": "a minimum", "lengths_Å": {"N86–Ni23": 1.99}, "bonded_neighbours_Å": {"Ni23": "N86 1.99, Cl48 2.35, Cl61 2.35, Cl57 2.42, Cl58 2.45", "N86": "C87 1.45, C88 1.47, Ni22 1.99, Ni23 1.99"}, "bader_charges_e": {"Ni23": 1.1, "N86": -1.11}, "moments_muB": {"cell": 48.0, "Ni23": 1.61}, "gap_eV": {"r²SCAN+rVV10": 0.99, "HSE06-D3(BJ)": 2.81}, "band_edges_from_the_vacuum_eV": {"r²SCAN+rVV10": {"highest_filled": -5.69, "lowest_empty": -4.7}, "HSE06-D3(BJ)": {"highest_filled": -6.46, "lowest_empty": -3.64}}, "dipole_e_Å": 0.25, "other_bonds_since_the_reactants": "Ni22–N86 formed"}, {"state": "the leaving gas", "is": "a molecule of SiC₃H₉Cl", "lengths_Å": {"Si73–Cl66": 2.08}, "bonded_neighbours_Å": {"Cl66": "Si73 2.08", "Si73": "C78 1.86, C82 1.86, C74 1.86, Cl66 2.08"}, "bader_charges_e": {"Cl66": -0.81, "Si73": 2.96}, "homo_lumo_gap_eV": {"r²SCAN+rVV10": 7.09, "HSE06-D3(BJ)": 7.35}}]}, "structures": {"about": "Positions in Å of the reacting groups and the atoms that hold them, with the vacuum along +z. The minima and saddles are r²SCAN+rVV10's. The slab is periodic in its plane, so two bonded atoms may be printed a cell apart.", "the path's start": "Ni22 6.79 3.92 13.46; Ni23 9.73 2.07 13.89; Cl48 9.76 2.12 11.28; Cl57 9.15 4.42 13.54; Cl58 12.12 2.42 13.55; Cl61 10.28 -0.23 13.76; Cl66 7.40 1.72 13.72; Si73 8.43 2.01 16.98; C74 7.19 3.35 16.55; H75 6.95 3.95 17.43; H76 7.58 4.05 15.80; H77 6.26 2.92 16.16; C78 8.81 2.22 18.80; H79 9.17 3.22 19.06; H80 7.87 2.07 19.35; H81 9.52 1.49 19.19; C82 7.86 0.26 16.72; H83 7.97 -0.08 15.69; H84 8.41 -0.42 17.37; H85 6.80 0.19 16.98; N86 9.97 2.28 16.05; C87 10.98 1.30 16.52; C88 10.51 3.64 16.34; H89 10.62 0.29 16.37; H90 11.19 1.46 17.58; H91 11.91 1.44 15.97; H92 9.76 4.40 16.15; H93 10.84 3.70 17.38; H94 11.37 3.84 15.70", "the saddle": "Ni22 6.80 4.06 13.53; Ni23 9.80 2.01 13.91; Cl48 9.74 2.12 11.30; Cl57 9.12 4.43 13.55; Cl58 12.14 2.40 13.58; Cl61 10.29 -0.29 13.63; Cl66 7.34 1.77 14.07; Si73 7.17 1.29 16.30; C74 5.31 1.08 16.21; H75 5.00 0.64 17.16; H76 4.79 2.03 16.10; H77 4.99 0.41 15.41; C78 7.35 2.61 17.61; H79 7.30 3.61 17.18; H80 6.51 2.51 18.29; H81 8.28 2.53 18.16; C82 7.91 -0.40 16.53; H83 8.46 -0.72 15.64; H84 8.59 -0.43 17.38; H85 7.10 -1.11 16.70; N86 9.74 2.07 15.88; C87 10.68 1.17 16.53; C88 10.04 3.41 16.38; H89 10.55 0.14 16.20; H90 10.55 1.20 17.63; H91 11.73 1.45 16.34; H92 9.26 4.12 16.11; H93 10.13 3.41 17.47; H94 10.99 3.79 15.99", "the path's end": "Ni22 6.72 4.00 13.53; Ni23 10.10 2.24 14.17; Cl48 9.78 2.13 11.34; Cl57 9.05 4.35 13.62; Cl58 12.33 2.51 13.53; Cl61 10.37 -0.07 13.96; Cl66 7.01 1.64 13.97; Si73 6.54 1.42 16.07; C74 4.75 1.03 16.27; H75 4.55 0.93 17.34; H76 4.10 1.81 15.87; H77 4.48 0.08 15.79; C78 6.98 3.05 16.83; H79 6.36 3.85 16.42; H80 6.80 3.01 17.91; H81 8.03 3.28 16.66; C82 7.61 0.00 16.58; H83 8.66 0.18 16.34; H84 7.52 -0.17 17.66; H85 7.30 -0.92 16.06; N86 10.31 2.53 16.02; C87 10.97 1.55 16.86; C88 10.58 3.86 16.53; H89 10.79 0.54 16.50; H90 10.61 1.63 17.90; H91 12.06 1.71 16.88; H92 10.04 4.62 15.97; H93 10.31 3.93 17.59; H94 11.65 4.09 16.46"}, "notes_on_the_results": {"doubts": ["What leaves is still bonded at the path's end (Ni22–Cl66), yet its leaving costs little or nothing. The surface's rearrangement afterwards probably hides that cost, so the desorption energy and the largest rise may be far too low.", "In the saddle and the path's end the gap has closed, or nearly, so electrons have probably moved in a way that this functional and cell describe poorly."]}, "run_times": ["search for a molecule's low forms with the learned potential OrbMol-v2, 2 runs (14 to 22 atoms): 32 to 108 s each on 8 vCPUs (AMD EPYC).", "search for the step's paths with the learned potential PET-MAD and D3(BJ) (94 atoms): 2,547 s on 16 vCPUs (AMD EPYC).", "r²SCAN+rVV10 relaxation in our DFT code, with the learned potential PET-MAD choosing the steps, 10 runs (72 to 94 atoms): 152 to 879 s each on 16 vCPUs (AMD EPYC, Intel Xeon).", "r²SCAN+rVV10 single point in our DFT code, with a search for lower electronic states, 13 runs (72 to 94 atoms): 85 to 212 s each on 16 vCPUs (AMD EPYC, Intel Xeon).", "r²SCAN+rVV10 relaxation of a molecule in our DFT code, with the learned potential PET-MAD choosing the steps, 3 runs (14 to 22 atoms): 28 to 59 s each on 8 vCPUs (AMD EPYC).", "r²SCAN+rVV10 single point of a molecule in our DFT code, with a search for lower electronic states, 5 runs (14 to 22 atoms): 41 to 99 s each on 8 vCPUs (AMD EPYC).", "r²SCAN+rVV10 search for saddles and their ends in our DFT code, with the learned potential PET-MAD choosing the steps (94 atoms): 2,451 s on 16 vCPUs (AMD EPYC).", "rev-vdW-DF2 single point of a molecule in our DFT code, with a search for lower electronic states, 4 runs (14 to 22 atoms): 26 to 68 s each on 8 vCPUs (AMD EPYC).", "RPBE single point of a molecule in our DFT code, with a search for lower electronic states, 4 runs (14 to 22 atoms): 10 to 38 s each on 8 vCPUs (AMD EPYC).", "HSE06-D3(BJ) single point of a molecule in our DFT code, with a search for lower electronic states, 2 runs (22 atoms): 9 to 21 s each on one H200.", "HSE06-D3(BJ) single point of a molecule in our DFT code, with a search for lower electronic states, 2 runs (14 atoms): 22 to 60 s each on 8 vCPUs (AMD EPYC).", "rev-vdW-DF2 single point in our DFT code, with a search for lower electronic states, 3 runs (72 to 80 atoms): 58 to 82 s each on 16 vCPUs (AMD EPYC).", "RPBE single point in our DFT code, with a search for lower electronic states, 3 runs (72 to 80 atoms): 45 to 84 s each on 16 vCPUs (AMD EPYC).", "HSE06-D3(BJ) single point in our DFT code, with a search for lower electronic states, 3 runs (72 to 80 atoms): 19 to 25 s each on one H200.", "rev-vdW-DF2 single points on 4 structures in our DFT code, with a search for lower electronic states (94 atoms): 300 s on 16 vCPUs (AMD EPYC).", "RPBE single points on 4 structures in our DFT code, with a search for lower electronic states (94 atoms): 204 s on 16 vCPUs (AMD EPYC).", "HSE06-D3(BJ) single points on 4 structures in our DFT code, with a search for lower electronic states (94 atoms): 75 s on one H200.", "r²SCAN+rVV10 force constants by finite differences in our DFT code, 5 runs (72 to 94 atoms): 631 to 1,899 s each on 16 vCPUs (AMD EPYC, Intel Xeon).", "r²SCAN+rVV10 force constants by finite differences in our DFT code, 2 runs (14 to 22 atoms): 126 to 316 s each on 8 vCPUs (AMD EPYC).", "search for bound states with the learned potential PET-MAD and D3(BJ) (94 atoms): 198 s on 16 vCPUs (Intel Xeon).", "ωB97M-V single point in our DFT code, with a search for lower electronic states (72 atoms): 49 s on one H200.", "search for low forms with the learned potential PET-MAD and D3(BJ) (80 atoms): 645 s on 16 vCPUs (Intel Xeon).", "anneals by molecular dynamics, and relaxations with a learned potential, and not DFT (80 atoms): 98 s on one shared H100.", "r²SCAN+rVV10 relaxation of a molecule in our DFT code, with the learned potential OrbMol-v2 choosing the steps, 2 runs (14 to 22 atoms): 33 to 61 s each on 16 vCPUs (AMD EPYC).", "ωB97M-V single point of a molecule in our DFT code, with a search for lower electronic states, 2 runs (14 to 22 atoms): 19 s each on one H200.", "a run of our DFT code that needed more memory (14 atoms): 87 s on 8 vCPUs (AMD EPYC)."]}